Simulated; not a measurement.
{"formula": "Nd10Au3As8O10", "space_group": "I4/m", "property": "surface energy and work function", "of": {"face": "(0 0 1)", "terminations": ["4 Nd, with 10 O at 1.10 Å beneath it as cut", "Nd, with Au3As8 at 2.37 Å beneath it as cut"]}, "method": {"name": "r²SCAN on a slab", "program": "our DFT code", "known_error": "In our r²SCAN tests, work functions were 0.2 eV too low on average and up to 0.7 (37 faces of 16 crystals), and five elements' mean surface energies within 21% of measurement; compounds' are untested."}, "notes": ["The surface stress is rough: in our test on one face of a metal, it went from 0.8 to 1.9 N/m with the mesh and the thickness.", "The cut breaks 14.1 Nd–As (3.15 to 3.35 Å), 4.7 Nd–Au (3.32 Å) and 4.7 Nd–O (2.38 Å) bonds per nm², for the two new faces together.", "The slab's two sides differ, so its energy and stress are their means, and any pair of numbers is in the order of the terminations.", "The slab is bare and stoichiometric. A learned potential (PET-OMat) chose its cut and starting positions, from which r²SCAN relaxed it, with its middle held. A reconstruction may have been missed, and no other thickness was tried.", "The values leave out spin–orbit coupling.", "The remaining notes are on the crystal's structure and ground state.", "Nd is calculated as trivalent, with its 4f electrons held in the core, so their moment and levels are left out. Its PAW file is pslibrary's, regenerated with an added f projector that was set by agreement with VASP.", "The ground state's values with spin–orbit coupling are our DFT code's without it, plus the changes that VASP finds in r²SCAN, since our DFT code can't add it with our PAW files that hold 4f electrons in the core."], "values": {"mean_surface_energy_J_per_m2": 1.25, "work_function_eV": [3.07, 3.38], "mean_tensile_surface_stress_averaged_over_directions_N_per_m": 0.6, "outer_atoms_move_out_from_slab_middle_A": [{"Nd": -0.08}, {"Nd": -0.9}]}, "structure": {"cell": {"a": 9.225, "c": 14.69}, "sites": [["Nd", "4e", 0, 0, 0.3388], ["Nd", "16i", 0.099, 0.2945, 0.1751], ["Au", "2a", 0, 0, 0], ["Au", "4c", 0, 0.5, 0], ["As", "8h", 0.1284, 0.7523, 0], ["As", "8h", 0.2633, 0.4042, 0], ["O", "4d", 0, 0.5, 0.25], ["O", "16i", 0.1007, 0.803, 0.2549]], "relaxed_in": "r²SCAN", "starting_structure": "a calculated one from the Materials Project", "slab": {"atoms": 62, "thickness_A": 14.7, "surface_cell": {"a": 9.23, "b": 9.23, "gamma": 90.0}}}, "ground_state": {"method": "r²SCAN", "program": "our DFT code", "energy_above_hull_meV_per_atom": 0, "magnetic_order_without_4f_moments": "none"}, "notes_on_the_results": {"notes": ["Another cut of this face gives 1.38 J/m², as the mean of its two sides."]}, "run_times": {"this_property": ["The learned potential PET-OMat, first guess at the structure, which DFT may not use (31 atoms): 7 s on 4 vCPUs (AMD EPYC).", "The learned potential PET-OMat, screening and relaxations of candidate slabs, 4 runs: from 1.9 min (at most 112 atoms, 1 face) to 5.1 min (at most 178 atoms, 7 faces) on 16 vCPUs, summing to 13 min.", "Our DFT code, r²SCAN relaxation in a fixed cell, 6 runs (cell with vacuum): from 92 s (62 atoms, 16 k-points, 6 steps) to 28 min (124 atoms, 8 k-points, 9 steps) on 16 vCPUs, summing to 56 min.", "Our DFT code, r²SCAN single point, 9 runs: from 2.0 min (31 atoms, 324 k-points) to 16 min (124 atoms, 18 k-points, cell with vacuum) on 16 vCPUs, summing to 63 min.", "Together these used 35 vCPU-hours.", "These runs were for 6 cuts of its faces together."]}}